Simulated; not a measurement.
{"formula": "Ti", "space_group": "P6_3/mmc", "property": "sound speeds, the Debye temperature, and rough estimates of the thermal conductivity", "method": {"name": "Christoffel's equation for sound, starting from the crystal as relaxed in rev-vdW-DF2", "program": "VASP 6.6.1", "run_in": "rev-vdW-DF2", "by_quantity": ["Debye temperature, longitudinal speed of sound, transverse speed of sound: rev-vdW-DF2, from the elastic constants"], "in_general": "The elastic constants, from strained cells in the ground state's own method, give the speeds and the Debye temperature. Cahill's model gives the conductivity of a glass, and Slack's formula a rough one for the crystal, with no scattering calculated and the anharmonicity guessed from Poisson's ratio. In our test on 51 measured crystals, with r²SCAN's elastic constants, Slack's was typically off by a factor of 2.6, either way. The ground state's own program gives the stresses. Our own scripts fit the elastic constants to them, and apply the published formulas."}, "values": {"longitudinal_sound_speed_of_a_polycrystal_in_km/s": 6.17, "shear_sound_speed_of_a_polycrystal_in_km/s": 3.15, "Debye_mean_of_the_sound_speeds_in_km/s": 3.53, "highest_sound_speed_in_any_direction_in_km/s": 6.41, "lowest_sound_speed_in_any_direction_in_km/s": 2.97, "acoustic_impedance_of_a_polycrystal_in_MRayl": 28.9, "Debye_temperature_from_the_elastic_constants_in_K": 409, "least_lattice_thermal_conductivity_at_300_K_by_Cahill's_model_in_W/(m_K)": 0.92, "lattice_thermal_conductivity_at_300_K_by_Slack's_formula_in_W/(m_K)": null}, "structure": {"cell": {"a": 2.913, "c": 4.612}, "sites": [["Ti", "2c", "1/3", "2/3", 0.25]], "relaxed_in": "rev-vdW-DF2", "starting_structure": "a measured one from the Crystallography Open Database"}, "notes_on_the_results": {"notes": ["Sound, from the elastic constants by VASP's rev-vdW-DF2: in a polycrystal 6.17 km/s lengthwise and 3.15 in shear, from a bulk modulus of 117 GPa, a shear modulus of 46.5 GPa and a density of 4.69 g/cm³. Its acoustic impedance is 28.9 MRayl.", "The three waves' speeds in km/s are 6.22, 3.21 and 2.97 along a; 6.41, 2.97 and 2.97 along c. Over all directions they range from 2.97 to 6.41.", "Debye temperature: 409 K, from a mean speed of 3.53 km/s, which is over the single crystal's directions and weights the slowest waves most.", "Cahill's model gives 0.92 W/(m K) at 300 K for the conductivity that its lattice would have as a glass, which is roughly the least that it could have.", "In rev-vdW-DF2 it is a metal, whose electrons carry and scatter heat, so Slack's estimate is left out."]}, "run_times": {"this_calculation": ["The learned potential PET-OMat, finite-difference Hessian to precondition DFT's relaxation, 4 runs (2 atoms): 1 to 10 s each on 4 vCPUs (Intel Xeon), summing to 21 s.", "VASP, rev-vdW-DF2 relaxation in a fixed cell for the elastic constants, 4 runs (2 atoms, 14,112 k-points): from 1.8 min (1 step) to 17 min (4 steps) on 16 vCPUs, summing to 33 min.", "Together these used 8.7 vCPU-hours."]}}